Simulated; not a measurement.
{"formula": "Sc2HfZr4Ti", "space_group": "P4/mmm", "property": "altermagnetism and spin splitting", "method": {"name": "r²SCAN", "program": "dft", "known_error": "Its classing of a given order agreed with a second analysis for all 137 antiferromagnets in our tests, so it is as sure as the calculated order and structure."}, "notes": ["In the calculated order, spins are opposed in half of the Ti–Ti pairs at 4.50 Å and in all at 6.37 Å. The real crystal's pattern can be another.", "The values leave out spin–orbit coupling.", "The remaining notes are on the crystal's structure and ground state.", "r²SCAN can give a metal moments that are too large, or that the real one lacks, and can choose the wrong order."], "caution": "The crystal's structure or ground state is in some doubt; see the notes after the results.", "values": {"is_altermagnet": false, "largest_spin_moment_within_a_sphere_μB": 1.14}, "structure": {"cell": {"a": 4.503, "c": 8.957}, "sites": [["Sc", "1a", 0, 0, 0], ["Sc", "1d", 0.5, 0.5, 0.5], ["Hf", "1b", 0, 0, 0.5], ["Zr", "4i", 0, 0.5, 0.2482], ["Ti", "1c", 0.5, 0.5, 0]], "relaxed_in": "r²SCAN", "starting_structure": "a calculated one from the Alexandria database"}, "ground_state": {"method": "r²SCAN", "program": "dft", "energy_above_hull_meV_per_atom": 109, "magnetic_order": "antiferromagnetic"}, "notes_on_the_results": {"notes": ["It isn't an altermagnet, since a translation takes one spin's atoms to the other's, which makes the two spins' bands the same at every k-point. None of the orders that were searched is one.", "The remaining notes are on the crystal's structure and ground state.", "In its magnetic order, a distortion shifts atoms by up to 0.02 Å, which is averaged out in the structure that is given."]}}